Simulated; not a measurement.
{"material": "amorphous Ta₆₇Hf₂₇Zr₆ oxide", "family": "optical oxide films and glasses", "design": {"base": "Ta", "second": "Zr", "second_percent": 6, "third": "Hf", "third_percent": 27, "fourth": null, "fourth_percent": 0}, "nominal_atomic_percent": {"Hf": 8.1, "O": 70.01, "Ta": 20.09, "Zr": 1.8}, "method": "One cell of this glass, which learned potentials quenched from the melt and DFT then relaxed. One cell's values scatter about the glass's. Springs kept the hot anions from pairing. So fast a quench leaves more disorder than a real glass has, and the composition may really crystallise or unmix. VASP then calculated the cells in r²SCAN+rVV10 at one k-point, without spin. A cell counts as relaxed if no force is over 0.15 eV/Å. A learned potential proposes how the ions follow a strain or a field, and directions in which it slides are pinned. That can leave one cell's modulus a fifth too high. The moduli are Voigt's averages, an upper bound. Neighbours are counted within 1.32 times the cation's usual distance to its three nearest anions, and their means are over the cations. The mean bond length averages each kind of bond's median. The formation energy is from the elements' crystals and molecules, whose runs had their own cutoff and k-meshes, with no correction. The electrons' responses are plain r²SCAN's. The spectrum is of independent electrons on a finer mesh, with the empty bands raised by HSE06's shift. Tauc's line is fitted where α is 30,000 to 200,000 per cm, and no gap is given where it ends well below the cells' lowest transitions. The index is at 633 nm, from ε∞ in a finite field, with that spectrum's dispersion.", "check_against_measurements": {"summary": "Against measurements on dense films and bulk glasses of oxides and oxynitrides, this method's mean error, and its root-mean-square error in a change, were: density 1% low and 5% (45 cases); Young's modulus 18% low and 21% (29 cases); index 1% high and 3% (34 cases); dielectric constant κ 3% low and 37% (76 cases); Tauc gap 13% low and 23% (31 cases, and 1 with no value). Over amorphous materials of all sorts, they were 1% high and 2% for 50 bond lengths, and 1% high and 13% for 53 coordination numbers. No formation energy or thermal conductivity was compared.", "properties": {"density": {"bar": "met", "least_change_taken_as_resolved": "12%"}, "Young's modulus": {"bar": "missed, with an error in a change of 21% (23% among films), against a bar of 11% and 64% for predicting no change", "least_change_taken_as_resolved": "26%"}, "refractive index": {"bar": "missed, with an error in a change of 4.1% among films, against a bar of 3.5% and 19% for predicting no change", "least_change_taken_as_resolved": "7%"}, "dielectric constant κ": {"bar": "missed, with an error in a change of 37% (45% among films), against a bar of 15% and 90% for predicting no change", "least_change_taken_as_resolved": "57%"}, "Tauc gap": {"bar": "missed, with an error in a change of 23%, against a bar of 9% and 39% for predicting no change", "least_change_taken_as_resolved": "26%"}, "mean bond length": {"bar": "missed, with an error in a change of 2.7% among films, against a bar of 2% and 22% for predicting no change", "least_change_taken_as_resolved": "4%"}, "mean coordination number": {"bar": "missed, with an error in a change of 13% (15% among films), against a bar of 10% and 69% for predicting no change", "least_change_taken_as_resolved": "17%"}}}, "atoms_in_the_cell": {"Hf": 8, "O": 70, "Ta": 20, "Zr": 2}, "density_g_per_cm3": 8.018, "youngs_modulus_gpa": 115.75, "mean_coordination": 6.133, "mean_bond_length_angstrom": 2.02, "formation_energy_ev_per_atom": -3.239, "static_dielectric_constant": 19.327, "refractive_index": 2.122, "tauc_gap_ev": 4.706, "bulk_modulus_gpa": 95.119, "shear_modulus_gpa": 44.616, "electronic_dielectric_constant": 4.333, "hse06_gap_between_levels_at_gamma_ev": 4.538, "failures": [], "structure_from_the_learned_potential": {"cubic_cell_side_angstrom": 11.012, "positions_angstrom": {"Hf": [[2.414, 8.191, 5.864], [0.19, 9.112, 3.407], [10.227, 5.046, 8.814], [4.406, 2.699, 8.13], [4.097, 10.334, 1.787], [5.956, 8.072, 0.717], [2.159, 7.84, 0.389], [1.092, 2.662, 9.472]], "O": [[7.164, 4.246, 1.909], [0.495, 5.075, 3.304], [5.759, 8.67, 9.577], [9.291, 0.162, 7.835], [5.034, 8.484, 2.62], [1.732, 9.835, 4.808], [6.223, 6.729, 4.695], [0.701, 6.557, 8.615], [9.911, 9.452, 4.964], [0.264, 7.086, 0.342], [9.462, 1.93, 10.663], [1.089, 9.07, 7.251], [5.01, 1.27, 1.375], [6.774, 9.31, 7.334], [3.035, 6.241, 9.952], [9.586, 2.973, 5.356], [7.122, 2.343, 0.576], [8.955, 5.075, 7.275], [9.724, 9.31, 9.741], [4.973, 10.593, 3.853], [9.817, 8.185, 2.292], [2.629, 0.538, 2.757], [8.25, 4.392, 9.753], [3.657, 10.304, 8.053], [6.919, 6.572, 8.338], [0.454, 0.848, 6.071], [2.662, 6.325, 1.848], [0.193, 0.111, 3.016], [6.195, 4.732, 6.365], [5.986, 10.187, 0.818], [10.709, 4.058, 10.503], [0.83, 2.586, 3.947], [9.478, 6.885, 9.494], [1.652, 9.165, 1.86], [3.811, 4.633, 7.014], [0.601, 0.622, 9.043], [3.037, 0.929, 5.496], [7.785, 0.026, 10.023], [3.697, 7.483, 7.664], [9.187, 5.456, 1.116], [3.071, 3.787, 9.5], [4.438, 9.077, 5.881], [3.978, 8.623, 0.484], [7.257, 9.228, 4.739], [5.575, 6.243, 0.043], [9.317, 8.517, 7.407], [7.595, 2.733, 7.623], [5.608, 4.549, 3.716], [2.567, 1.884, 8.084], [3.777, 6.991, 4.659], [7.227, 7.116, 2.183], [8.881, 5.176, 3.973], [1.242, 7.498, 4.209], [10.302, 2.703, 8.229], [3.139, 4.596, 4.436], [2.852, 10.92, 0.28], [1.077, 4.298, 8.12], [9.585, 2.996, 2.189], [1.319, 2.11, 0.401], [5.18, 2.034, 6.404], [7.873, 8.146, 10.999], [10.743, 10.794, 0.406], [8.25, 0.633, 5.704], [6.502, 1.911, 3.704], [1.848, 6.313, 6.405], [5.212, 1.35, 9.419], [4.13, 2.509, 3.489], [1.43, 8.872, 9.802], [4.446, 3.923, 1.079], [5.565, 4.165, 9.168]], "Ta": [[0.037, 8.315, 8.721], [10.266, 3.686, 3.751], [6.286, 0.804, 10.826], [2.125, 5.94, 3.542], [4.404, 4.917, 10.544], [9.108, 1.964, 6.919], [9.767, 0.263, 9.83], [5.558, 8.62, 4.409], [4.711, 5.321, 5.261], [7.246, 4.76, 7.947], [7.257, 5.639, 3.253], [4.88, 8.955, 7.934], [1.429, 0.847, 4.402], [8.869, 3.599, 0.401], [9.48, 7.228, 0.725], [1.34, 0.433, 1.197], [8.541, 9.846, 6.112], [5.696, 2.875, 2.269], [4.869, 1.332, 4.684], [2.45, 5.619, 8.049]], "Zr": [[7.847, 8.253, 8.928], [1.81, 0.157, 7.405]]}}, "structure_relaxed_by_dft": {"cubic_cell_side_angstrom": 10.955, "positions_angstrom": {"Hf": [[2.234, 8.285, 5.755], [0.178, 9.238, 3.201], [10.22, 4.941, 8.692], [4.241, 2.442, 8.122], [4.006, 10.368, 1.76], [5.789, 8.008, 0.676], [2.113, 7.908, 0.275], [1.19, 2.805, 9.805]], "O": [[7.265, 4.296, 1.871], [0.499, 5.117, 3.336], [5.615, 8.559, 9.402], [10.098, 0.127, 8.232], [4.729, 8.419, 2.537], [1.645, 9.887, 4.703], [6.189, 6.686, 4.747], [0.559, 6.554, 8.205], [9.811, 9.119, 4.758], [0.247, 7.23, 10.707], [9.44, 1.976, 10.702], [0.914, 9.002, 7.135], [5.038, 1.28, 1.401], [6.615, 9.065, 7.125], [3.029, 6.058, 9.728], [9.594, 2.811, 5.386], [7.083, 2.376, 0.57], [8.937, 4.963, 7.149], [9.585, 9.112, 9.961], [4.986, 10.538, 3.78], [9.856, 8.182, 2.045], [2.601, 0.593, 2.746], [8.22, 4.289, 9.64], [3.459, 10.297, 8.043], [6.776, 6.275, 8.133], [0.495, 0.884, 6.25], [2.499, 6.423, 1.727], [0.219, 0.305, 3.091], [6.174, 4.429, 6.202], [5.939, 10.1, 0.794], [10.666, 4.158, 10.52], [0.893, 2.682, 4.097], [9.299, 6.757, 9.277], [1.689, 9.196, 1.74], [3.755, 4.629, 6.941], [0.784, 0.796, 9.9], [3.174, 1.079, 5.319], [7.783, 0.064, 10.012], [3.48, 7.533, 7.558], [9.14, 5.603, 0.989], [3.172, 3.347, 9.817], [4.263, 9.146, 5.786], [3.89, 8.678, 0.287], [7.105, 9.108, 4.497], [5.515, 6.195, 10.902], [9.169, 8.489, 7.401], [7.88, 2.511, 7.592], [5.68, 4.591, 3.604], [2.355, 1.788, 8.094], [3.791, 7.022, 4.618], [7.049, 7.212, 2.226], [8.878, 5.193, 4.024], [1.251, 7.63, 4.011], [10.476, 2.776, 8.259], [3.195, 4.639, 4.288], [2.866, 0.129, 0.285], [1.302, 4.327, 8.324], [9.595, 3.075, 2.213], [1.272, 2.428, 0.875], [5.275, 1.835, 6.496], [7.646, 7.955, 10.823], [10.534, 10.664, 0.839], [8.463, 0.284, 6.101], [6.645, 1.91, 3.675], [1.78, 6.276, 6.053], [5.171, 1.16, 9.342], [4.276, 2.543, 3.517], [1.35, 9.146, 9.553], [4.564, 3.98, 1.107], [5.518, 3.955, 8.998]], "Ta": [[10.826, 8.234, 8.704], [10.247, 3.699, 3.805], [6.241, 0.794, 10.803], [2.111, 6.011, 3.484], [4.417, 4.785, 10.386], [9.509, 1.767, 6.97], [9.723, 0.186, 10.162], [5.329, 8.539, 4.3], [4.742, 5.268, 5.19], [7.264, 4.412, 7.78], [7.28, 5.699, 3.234], [4.707, 8.982, 7.806], [1.483, 0.925, 4.56], [8.813, 3.675, 0.43], [9.409, 7.353, 0.458], [1.311, 0.624, 1.23], [8.398, 9.436, 5.876], [5.769, 2.911, 2.254], [5.035, 1.316, 4.681], [2.41, 5.737, 7.766]], "Zr": [[7.58, 7.928, 8.742], [1.423, 0.01, 8.058]]}}, "run_times": ["melt and quench on the learned potential PET-MAD-S 1.6 (with VASP's single points, to correct its pressure), 6 runs (97 to 100 atoms): 6,221 to 8,912 s each on 4 vCPUs (AMD EPYC).", "r²SCAN+rVV10 relaxation in VASP, 6 runs (97 to 100 atoms): 401 to 3,791 s each on 16 vCPUs (AMD EPYC, Intel Xeon).", "r²SCAN response to a field in VASP, 4 runs (97 to 100 atoms): 1,507 to 2,448 s each on 16 vCPUs (AMD EPYC, Intel Xeon).", "r²SCAN+rVV10 force constants in VASP, 4 runs (97 to 100 atoms): 565 to 822 s each on 16 vCPUs (AMD EPYC, Intel Xeon).", "r²SCAN+rVV10 elastic constants in VASP, 6 runs (97 to 100 atoms): 974 to 1,823 s each on 16 vCPUs (AMD EPYC, Intel Xeon).", "HSE06 levels in VASP, 4 runs (97 to 100 atoms): 230 to 399 s each on 16 vCPUs (AMD EPYC, Intel Xeon).", "r²SCAN optical spectrum in VASP, 4 runs (97 to 100 atoms): 597 to 923 s each on 16 vCPUs (AMD EPYC, Intel Xeon)."]}